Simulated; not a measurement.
{"formula": "Dy(IO3)3", "space_group": "P2_1/c", "property": "band gap", "method": {"name": "HSE06, without phonons or spin–orbit coupling, but for the values that name the coupling", "program": "our DFT code", "known_error": "In our tests on crystals other than halides to which it gave 4 to 6 eV, HSE06 missed 14 measured band gaps by 0.4 eV on average, nearly always too narrow, and 28 edges of absorption by as much, either way."}, "notes": ["Real 4f levels can lie within the gap, and absorb light below it.", "Coordinates of k are in the reciprocal axes of the conventional cell.", "The remaining notes are on the crystal's structure and ground state.", "Dy is calculated as trivalent, with its 4f electrons held in the core, so their moment and levels are left out. Its PAW file is pslibrary's, regenerated with an added f projector that was set by agreement with VASP.", "The ground state's values with spin–orbit coupling are our DFT code's without it, plus the changes that VASP finds in r²SCAN, since our DFT code can't add it with our PAW files that hold 4f electrons in the core."], "values": {"band_gap_eV": 5.02, "gap_type": "indirect", "valence_top_at": "Γ", "conduction_bottom_at": "zone-boundary point k = (0.5, 0, 0)", "least_direct_gap_eV": 5.09, "least_direct_gap_at": "Γ", "band_gap_with_spin_orbit_eV": 4.97, "least_direct_gap_with_spin_orbit_eV": 5.0}, "structure": {"cell": {"a": 8.718, "b": 6.03, "c": 16.512, "beta": 114.62}, "sites": [["Dy", "4e", 0.1471, 0.211, 0.1038], ["I", "4e", 0.0763, 0.1861, 0.3572], ["I", "4e", 0.3555, 0.6488, 0.521], ["I", "4e", 0.4185, 0.5988, 0.8012], ["O", "4e", 0.0567, 0.0573, 0.6863], ["O", "4e", 0.0914, 0.607, 0.6689], ["O", "4e", 0.1212, 0.1272, 0.472], ["O", "4e", 0.1272, 0.6253, 0.4884], ["O", "4e", 0.3442, 0.5868, 0.889], ["O", "4e", 0.3422, 0.1741, 0.2558], ["O", "4e", 0.3529, 0.0668, 0.9415], ["O", "4e", 0.3628, 0.0134, 0.6368], ["O", "4e", 0.3934, 0.0256, 0.1179]], "relaxed_in": "r²SCAN", "starting_structure": "a calculated one from the Materials Project"}, "ground_state": {"method": "r²SCAN", "program": "our DFT code", "energy_above_hull_meV_per_atom": 0, "band_gap_eV": 4.03, "band_gap_with_spin_orbit_eV": 3.98, "magnetic_order_without_4f_moments": "none"}, "notes_on_the_results": {"notes": ["The gap with spin–orbit coupling is HSE06's, less the 0.05 eV that the coupling takes from the gap in VASP's r²SCAN on this structure. That is only an estimate. The least direct gap with it is estimated in the same way. The coupling can't be added in our DFT code, since our PAW files with 4f electrons in the core are only scalar-relativistic."]}, "run_times": {"this_property": ["Our DFT code, HSE06 single point with band energies (52 atoms, 9 k-points, bands at 8 k-points): 9.8 min on 32 vCPUs (AMD EPYC)."]}}